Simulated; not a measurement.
{"formula": "Ac3Ga2CrO9", "space_group": "P-3m1", "property": "magnetic ground state among collinear orders", "method": {"name": "r²SCAN+U (U = 1 eV on Cr)", "program": "dft", "known_error": "On oxides and halides with a U in our tests, it told rightly whether a magnet has a net moment or is an antiferromagnet in 158 of 184, missed measured ordered moments by 0.3 μB on average, and gave an order to 10 of 11 that really have none."}, "notes": ["The moments are spins alone, and a site's is that within a sphere whose radius is about 0.4 of its atom's shortest bond.", "The values with spin–orbit coupling rest on a further run, with no atom moved and the spins started along c. All the others leave it out.", "In our tests on oxides, the gap in r²SCAN with a U missed measured ones by 0.5 eV on average, and was about as often too wide as too narrow.", "The nearest spins form triangles, whose three spins can't all be opposed. So a non-collinear order, which this search leaves out, may be lower."], "caution": "Some of these results are doubtful; see the notes after them.", "structure": {"cell": {"a": 5.577, "c": 6.83}, "sites": [["Ga", "2d", "1/3", "2/3", 0.3338], ["Cr", "1a", 0, 0, 0], ["Ac", "1b", 0, 0, 0.5], ["Ac", "2d", "1/3", "2/3", 0.8342], ["O", "3f", 0.5, 0, 0.5], ["O", "6i", 0.1671, 0.8329, 0.1671]], "relaxed_in": "r²SCAN+U (U = 1 eV on Cr)", "starting_structure": "a calculated one from the Alexandria database"}, "values": {"magnetic_order": "antiferromagnetic", "kind_of_order_is_decided_in_this_method": true, "net_moment_μB_per_formula_unit": 0.0, "site_moments_μB": {"Cr": [2.39, -2.39]}, "with_spin_orbit": {"sizes_of_spin_moments_μB": {"Cr": 2.39}}, "without_it_on_the_same_k_points": {"sizes_of_spin_moments_μB": {"Cr": 2.39}}, "list_of_orders": [{"order": "the ground state's order (spins opposed in 2/3 of the Cr–Cr pairs at 5.58 Å and none at 6.83 Å)", "energy_meV_per_magnetic_atom": -3.5}, {"order": "spins opposed in 2/3 of the Cr–Cr pairs at 5.58 Å and all at 6.83 Å", "energy_meV_per_magnetic_atom": -3.4}, {"order": "parallel spins", "energy_meV_per_magnetic_atom": 0}, {"order": "spins opposed in none of the Cr–Cr pairs at 5.58 Å and all at 6.83 Å", "energy_meV_per_magnetic_atom": 0.0}]}, "ground_state": {"method": "r²SCAN+U", "program": "dft", "energy_above_hull_meV_per_atom": 2}, "notes_on_the_results": {"notes": ["By their coarse meshes of k-points, the list's energies can be several meV off.", "Spins are opposed in 2/3 of the Cr–Cr pairs at 5.58 Å and in none at 6.83 Å. The spins form alternating (100) layers, 4.8 Å apart.", "This is the lowest state found from five collinear starts. The list's distances and energies, per Cr, are from rougher runs with fewer k-points, on the structure relaxed from parallel spins. With the full k-points, and relaxed only where that promised a gain, this state lies 3.4 meV per Cr below parallel spins. Relaxing this order promised next to no gain, so its structure is the one to which the parallel start relaxed. The list leaves out the state without moments, which lies at +3158."]}}